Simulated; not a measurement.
{"formula": "Ba6RhN", "space_group": "C2/m", "property": "one free layer's structure and bands, and the energy to peel it off the crystal", "method": {"name": "r²SCAN+rVV10", "program": "dft", "known_error": "In our tests its exfoliation energies lay within the wide scatter of measurements for three crystals and 35% under the one measurement for a fourth, and of gapless layers only graphene has been compared, whose work function it put 0.3 eV too low."}, "notes": ["Energies are for each Å² that the layer has in the crystal.", "The layer's values leave out spin–orbit coupling.", "The layer was relaxed with about 14 Å of vacuum between its images, keeping its symmetry, and wasn't tested for distortions or unstable vibrations. Its cell is converged to about 0.3% by its stress, with any steps made between relaxations in fixed cells.", "The space group and the ground state are the bulk crystal's, as are the sizes of the errors in the later notes, though their warnings about the method hold for the layer too."], "caution": "Some of these results are doubtful; see the notes after them.", "structure": {"free_layer": {"layer_group_in_its_standard_setting": "cmmm", "cell": {"a": 7.278, "b": 7.278, "gamma": 109.0}, "columns": ["element", "x", "y", "height_Å"], "atoms": [["Ba", 0.2649, 0.2649, -1.933], ["Ba", 0.7351, 0.7351, -1.933], ["Ba", 0.2689, 0.7311, 0.0], ["Ba", 0.7311, 0.2689, 0.0], ["Ba", 0.2649, 0.2649, 1.933], ["Ba", 0.7351, 0.7351, 1.933], ["Rh", 0.0, 0.0, 0.0], ["N", 0.5, 0.5, 0.0]], "relaxed_in": "r²SCAN+rVV10"}, "bulk_crystal": {"cell": {"a": 7.427, "b": 13.498, "c": 7.392, "beta": 109.56}, "sites": [["Ba", "4i", 0.2595, 0, 0.7234], ["Ba", "8j", 0.2261, 0.3583, 0.7401], ["Rh", "2a", 0, 0, 0], ["N", "2d", 0, 0.5, 0.5]], "relaxed_in": "r²SCAN+rVV10", "starting_structure": "a calculated one from the Alexandria database"}}, "values": {"exfoliation_energy_meV_per_Å2": 38.2, "exfoliation_energy_meV_per_atom": 247, "layer_band_gap_eV": 0.0, "layer_states_at_fermi_level_per_eV_per_atom": 1.25, "layer_work_function_eV": 2.52, "layer_magnetic_order": "none", "layer_thickness_between_outermost_nuclei_Å": 3.87, "layer_strain_when_freed_percent": {"least": -2.2, "greatest": -1.0}, "layer_spacing_in_the_crystal_Å": 6.75, "shortest_contact_between_layers_Å": 4.7}, "ground_state": {"method": "r²SCAN+rVV10", "program": "dft", "energy_above_hull_meV_per_atom": 73, "magnetic_order": "none", "kind_of_order_is_decided_in_this_method": false}, "notes_on_the_results": {"notes": ["Those differ slightly, which adds to the error of any difference between the runs, and can by itself fail a check.", "The shortest contact between the crystal's layers is Ba–Ba, which may be partly a chemical bond, unlike those in the van der Waals crystals of our tests.", "The remaining notes are on the crystal's structure and ground state.", "A rougher run with a net moment of 1 μB held in the primitive cell lay 15.1 meV per atom lower, so a state with moments probably lies lower."]}, "run_times": {"this_property": ["r²SCAN+rVV10 single point, 5 runs (8 atoms, 640 k-points): 33 to 43 s each on 16 vCPUs (AMD EPYC), summing to 3.1 min.", "r²SCAN+rVV10 single point, 3 runs (8 atoms, 64 k-points, cell with vacuum): from 25 s to 9.3 min (spin-polarised) on 16 vCPUs (AMD EPYC), summing to 13 min.", "r²SCAN+rVV10 single point (8 atoms, 64 k-points, cell with vacuum): 53 s on 4 vCPUs (AMD EPYC).", "r²SCAN+rVV10 relaxation in a fixed cell, 6 runs (8 atoms, 64 k-points, cell with vacuum): from 70 s (3 steps) to 2.3 min (6 steps) on 16 vCPUs (AMD EPYC), summing to 11 min.", "r²SCAN+rVV10 single point with band energies (8 atoms, 64 k-points, bands at 70 k-points, cell with vacuum): 34 s on 16 vCPUs (AMD EPYC).", "Together these used 7.3 vCPU-hours."]}}